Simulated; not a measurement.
{"formula": "Ca2ScWO6", "space_group": "P2_1/c", "property": "electric field gradients and quadrupole couplings", "method": {"name": "r²SCAN+U (U = 3 eV on W)", "program": "dft", "known_error": "In our tests on 74 crystals, none a known magnet or with a U, 83 quadrupole couplings lay typically 10% from the measured ones, but small ones can be far off, and in four salts with nearly degenerate d orbitals Fe's Mössbauer splittings were mostly 1.6 to 3 times too large."}, "notes": ["The gradients are for atoms at rest. Vzz is the tensor's principal value of largest size. A coupling is the size of eQVzz/h, for the isotope's tabulated quadrupole moment Q (Stone, IAEA, INDC(NDS)-0833, 2021). A site's number counts its element's sites in the structure's order.", "Spin–orbit coupling is left out, which can move the gradients at and beside W. In our tests it moved some heavy elements' by next to nothing, and Bi's in Bi₂Se₃ by over half.", "We haven't compared a gradient at W with measurement, so the known error doesn't cover it.", "The gradients are those of the magnetic state, whose order, uneven filling of the orbitals or slight distortion can give a site a gradient or an asymmetry that the structure's symmetry forbids. Where it makes a site's atoms differ, the largest is given. An NQR line leaves out the hyperfine field of that order, which would split it.", "The remaining notes are on the crystal's structure and ground state.", "The gap in r²SCAN+U may be too narrow, but a U on Mo or W can also open a gap in a crystal that is really a metal.", "The magnetic orders were compared without spin–orbit coupling, which is strong on W, and can change which is lowest.", "r²SCAN+U can choose the wrong magnetic order, or give one to a crystal that really has none.", "A U can give moments to a compound with one d electron that really has none, as it does the metal SrVO₃, and VO₂, whose ions really pair."], "caution": "Some of these results are doubtful; see the notes after them.", "structure": {"cell": {"a": 5.461, "b": 5.633, "c": 9.631, "beta": 125.2}, "sites": [["Ca", "4e", 0.2435, 0.0533, 0.752], ["Sc", "2a", 0, 0, 0], ["W", "2d", 0.5, 0, 0.5], ["O", "4e", 0.1674, 0.1874, 0.4554], ["O", "4e", 0.2552, 0.7044, 0.4486], ["O", "4e", 0.3504, 0.0324, 0.2556]], "relaxed_in": "r²SCAN+U (U = 3 eV on W)", "starting_structure": "a calculated one from the Alexandria database"}, "values": {"sites": {"Ca": {"Vzz_1e21_V_per_m2": -2.53, "asymmetry": 0.28, "isotope": "43Ca", "quadrupole_coupling_size_MHz": 2.5, "highest_NQR_line_MHz": 0.531}, "Sc": {"Vzz_1e21_V_per_m2": 2.92, "asymmetry": 0.27, "Vzz_axis": "towards a neighbouring O", "isotope": "45Sc", "quadrupole_coupling_size_MHz": 15.5, "highest_NQR_line_MHz": 3.31}, "W": {"Vzz_1e21_V_per_m2": 14.1, "asymmetry": 0.64}, "O1": {"Vzz_1e21_V_per_m2": -1.16, "asymmetry": 0.33, "isotope": "17O", "quadrupole_coupling_size_MHz": 0.716, "highest_NQR_line_MHz": 0.21}, "O2": {"Vzz_1e21_V_per_m2": -3.11, "asymmetry": 0.73, "isotope": "17O", "quadrupole_coupling_size_MHz": 1.93, "highest_NQR_line_MHz": 0.533}, "O3": {"Vzz_1e21_V_per_m2": 2.99, "asymmetry": 0.81, "isotope": "17O", "quadrupole_coupling_size_MHz": 1.85, "highest_NQR_line_MHz": 0.505}}}, "ground_state": {"method": "r²SCAN+U", "program": "dft", "energy_above_hull_meV_per_atom": 18, "magnetic_order": "ferromagnetic", "kind_of_order_is_decided_in_this_method": false}, "notes_on_the_results": {"notes": ["Where the asymmetry is near 1, Vzz's sign and axis say little.", "The remaining notes are on the crystal's structure and ground state.", "The lowest calculated mixture of competing phases rests on the fitted energy of W, with which that metal's compounds are usually off by 0.1 eV for each of its atoms, and seldom by over 0.3. Alloys and other metal-rich compounds of W are left out in r²SCAN+U, and one of them might lower the mixture.", "The magnetic order is undecided, since the lowest states are too close to rank with confidence.", "The gap depends on the order: in r²SCAN+U and on the same k-points, another state, with opposed spins and no net moment, has a gap that is 0.32 eV wider.", "The electrons with a U may settle in several states, and this is the lowest that a search found in this cell."]}, "run_times": {"this_property": ["r²SCAN+U single point with electric field gradients (20 atoms, 160 k-points, spin-polarised): 34 s on 16 vCPUs (AMD EPYC)."]}}